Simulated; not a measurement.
{"formula": "Sc2RhIr", "space_group": "P4/mmm", "property": "orbital make-up of the electronic states", "method": {"name": "r²SCAN, with Löwdin's projections of the states", "program": "our DFT code", "known_error": "In our tests on 61 crystals, our DFT code and VASP agreed within 0.05 eV on a centre and 1 point on a share nine times in ten, but another choice of orbitals often changes a share by 10 to 60% of itself, and typically moves a centre by 0.1 eV, or by 0.3 for an early metal's d and 0.7 for a metal's p."}, "notes": ["Our DFT code projects the states on free atoms' orbitals, made orthogonal by Löwdin's method, and our own script averages over energy, so counts and shares are approximate.", "A shell's centre is the mean energy of the middle 80% of its filled states, over all its element's atoms, and its marks are the means around their 10% and 90% points. Its count includes its share of the bonds, so a formally empty shell has one too.", "Energies are from the Fermi level, and states are counted down to −12 eV, or −17 for Sc 3d. A shell may have gaps between its marks, so its centre is a mean and needn't be a level. Weight in a distant band can pull a mark far out, and the centre too.", "Densities of states are of both spins, and are converged to about 5%, except beside narrow peaks and in dips. Those at the Fermi level are averaged over about 0.1 eV, so beside a steep edge they take in its tail.", "The rest of the states lies in shells that aren't named, such as most elements' outer s, or in no orbital, as between the atoms. Most metals' empty p shells aren't projected on, so their neighbours' counts and shares take in part of that weight.", "The d shell of Sc is wide enough to take in part of the neighbours' states, so its weight in the filled states and at the Fermi level can be too high.", "These states are calculated without spin–orbit coupling, which would split Ir 5d."], "values": {"filled_shells": {"Sc 3d": {"electrons_per_atom": 1.8, "centre_eV": -2.91, "lower_mark_eV": -4.6, "upper_mark_eV": -0.9}, "Rh 4d": {"electrons_per_atom": 8.4, "centre_eV": -2.95, "lower_mark_eV": -4.2, "upper_mark_eV": -1.8}, "Ir 5d": {"electrons_per_atom": 8.1, "centre_eV": -3.16, "lower_mark_eV": -4.4, "upper_mark_eV": -1.9}}, "states_at_the_fermi_level_per_eV_per_atom": 0.26, "mean_states_per_eV_per_atom_in_ranges_from_the_fermi_level": {"−1.5 to 0 eV": 0.34, "−0.3 to 0 eV": 0.19, "0 to 0.3 eV": 0.37, "0 to 1.5 eV": 0.7}, "shares_at_the_fermi_level_percent": {"Rh 4d": 30, "Sc 3d": 29, "Ir 5d": 18, "the rest": 23}, "states_at_the_fermi_level_per_eV_per_atom_of_its_element": {"Sc 3d": 0.15, "Rh 4d": 0.32, "Ir 5d": 0.18}}, "structure": {"cell": {"a": 4.543, "c": 3.208}, "sites": [["Sc", "2e", 0, 0.5, 0.5], ["Rh", "1a", 0, 0, 0], ["Ir", "1c", 0.5, 0.5, 0]], "relaxed_in": "r²SCAN", "starting_structure": "a calculated one from the Open Quantum Materials Database"}, "ground_state": {"method": "r²SCAN", "program": "our DFT code", "energy_above_hull_meV_per_atom": 7, "magnetic_order": "none"}, "notes_on_the_results": {"notes": ["Within 1.5 eV of the Fermi level the density of states, per eV and atom and averaged over about 0.1 eV, is highest (1.09) at the upper end of that range. Within 1.5 eV of the Fermi level it is lowest (0.17) at −0.30 eV.", "The remaining notes are on the crystal's structure and ground state.", "The crystal lies 7 meV per atom above another structure of this formula, one from the Materials Project in space group Fm-3m."]}, "run_times": {"this_property": ["Our DFT code, r²SCAN single point with density of states (4 atoms, 704 k-points, 4,500-point k-mesh for the density of states): 21 s on 4 vCPUs (AMD EPYC)."]}}